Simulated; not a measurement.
{"formula": "YAs", "space_group": "Fm-3m", "property": "electron–phonon coupling and superconductivity", "method": {"name": "Harmonic phonons and their coupling to the electrons by linear response in r²SCAN, without spin–orbit coupling, and then the isotropic Eliashberg equations, with an assumed μ* of 0.13, the conventional value (arXiv:cond-mat/9604124), which we take at the phonons' root mean square energy", "program": "dft", "known_error": "In our tests on 39 superconductors it gave 0.3 to 5.5 times the measured transition temperature, and typically 1.3 times, on 20 its λ was typically 1.5 times the value inferred from experiment, and a few metals that hardly superconduct, or don't, got transitions of up to 12 K."}, "notes": ["The mesh of phonons stands for a supercell 16 Å wide. The electrons' smearing of 0.4 eV, with which the phonons were calculated, can hide a weak charge-density wave. For the sums over the Fermi surface, the phonons and their coupling were interpolated onto a much denser mesh.", "A transition temperature of zero means that none was found down to 0.1 K."], "values": {"electron_phonon_coupling_lambda": 0.1, "lambda_by_the_element_that_moves": {"Y": 0.04, "As": 0.05}, "three_lowest_branches_share_of_lambda_percent": 14, "most_strongly_coupled_share_of_the_zone_that_gives_half_of_lambda_percent": 3, "superconducting_temperature_K": 0.0, "superconducting_temperature_at_other_mu_star_K": {"0.10": 0, "0.16": 0}, "superconducting_temperature_anisotropic_K": 0.0, "sommerfeld_coefficient_with_phonon_enhancement_mJ_per_K2_per_mol_of_formula_units": 0.39, "states_of_both_spins_at_fermi_level_per_eV_per_atom": 0.08, "plasma_energy_eV": 1.7, "root_mean_square_fermi_speed_1e6_m_per_s": 0.61, "coupling_weighted_logarithmic_mean_phonon_energy_meV": 20, "coupling_weighted_root_mean_square_phonon_energy_meV": 22, "lambda_times_mean_square_phonon_energy_meV2": 45, "phonon_energy_below_which_half_of_lambda_lies_meV": 22, "highest_phonon_energy_meV": 29}, "structure": {"cell": {"a": 5.825}, "sites": [["Y", "4a", 0, 0, 0], ["As", "4b", 0.5, 0.5, 0.5]], "relaxed_in": "r²SCAN", "starting_structure": "a measured one from the Crystallography Open Database"}, "ground_state": {"method": "r²SCAN", "program": "dft", "energy_above_hull_meV_per_atom": 0, "magnetic_order": "none"}, "notes_on_the_results": {"notes": ["With an eighth of the points on the mesh for the Fermi surface, λ comes out within 1%. The full mesh's density of states is within 3% of the converged one. The phonons' own mesh wasn't refined."]}, "run_times": {"this_property": ["r²SCAN single point (2 atoms, 6×6×6 k-mesh): 4 s on 4 vCPUs (AMD EPYC).", "r²SCAN relaxation, 2 runs (2 atoms, 2 steps): 7 s (12×12×12 k-mesh) and 9 s (16×16×16 k-mesh) on 4 vCPUs (AMD EPYC).", "r²SCAN DFPT electron–phonon coupling with its ground state, Boltzmann resistivity and Eliashberg equations (2 atoms, 12×12×12 k-mesh, 4×4×4 q-mesh, 28×28×28 fine k- and q-mesh): 2.3 min on 16 vCPUs (AMD EPYC).", "Together these used 39 vCPU-minutes."]}}